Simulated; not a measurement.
{"formula": "Zr5TaZn4", "space_group": "P4/mmm", "property": "Bader charges", "method": {"name": "r²SCAN, with Bader's analysis of the density", "program": "our DFT code", "known_error": "In our tests on over 100 crystals, our DFT code's and VASP's mean charges of an element differed by 0.01 e in the median, and by about 0.3 e at most, in perchlorates, where our DFT code's match a calculation with all the electrons."}, "notes": ["Sites are numbered by element in the order of the structure's list, and are given only where an element's atoms differ by 0.05 e or more.", "A Bader charge is not an oxidation state: in a salt it's usually smaller, and in an alloy it also counts how the atoms share the space.", "Our own script averages the atoms' charges, and gives any maximum of the density on a bond between two like atoms of a non-metal or metalloid to those atoms.", "Electrons between the atoms, as in an electride, count as an atom's unless the density has a maximum there.", "The values leave out spin–orbit coupling.", "The remaining notes are on the crystal's structure and ground state.", "The magnetic orders were compared without spin–orbit coupling, which is strong on Ta, and can change which is lowest."], "caution": "The crystal's structure or ground state is in some doubt; see the notes after the results.", "structure": {"cell": {"a": 3.331, "c": 17.027}, "sites": [["Zr", "1a", 0, 0, 0], ["Zr", "2g", 0, 0, 0.1956], ["Zr", "2g", 0, 0, 0.3931], ["Ta", "1d", 0.5, 0.5, 0.5], ["Zn", "2h", 0.5, 0.5, 0.0973], ["Zn", "2h", 0.5, 0.5, 0.2931]], "relaxed_in": "r²SCAN", "starting_structure": "a calculated one from the Alexandria database"}, "values": {"mean_charges_e": {"Zr": 1.07, "Ta": -0.99, "Zn": -1.09}, "charges_of_unlike_sites_e": {"Zr1": 1.09, "Zr2": 1.1, "Zr3": 1.03}, "mean_basin_volumes_Å3": {"Zr": 16.8, "Ta": 24.8, "Zn": 20.0}}, "ground_state": {"method": "r²SCAN", "program": "our DFT code", "energy_above_hull_meV_per_atom": 40, "magnetic_order": "antiferromagnetic"}, "notes_on_the_results": {"notes": ["The remaining notes are on the crystal's structure and ground state.", "Only some starts reach its moments, and DFT often gives such a metal moments that the real one lacks, so this one's may not be real."]}, "run_times": {"this_property": ["Our DFT code, r²SCAN single point with Bader charges (40 atoms, 256 k-points, spin-polarised): 3.6 min on 16 vCPUs (AMD EPYC)."]}}